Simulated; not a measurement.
{"formula": "HgGa2S4", "space_group": "I-4", "property": "lattice thermal conductivity", "of": {"temperature_K": 600}, "method": {"name": "the phonons' Boltzmann equation with three-phonon, four-phonon and isotope scattering, and wave-like tunnelling between branches, on forces from r²SCAN", "program": "The DFT code, phono3py 4.13 and FourPhonon 1.3, with our own scripts for the force constants", "known_error": "In our test of r²SCAN near 300 K on 7 crystals with such strongly damped phonons, it was typically a factor of 1.4 from the measured value, and mostly too low."}, "notes": ["The conductivity is a mean over directions, for the perfect lattice as it is at 0 K, whether or not that survives to this temperature.", "The force constants were fitted to the forces in 206 randomly displaced supercells, with Born charges found by perturbation theory with r²SCAN.", "The strongest bonds set the cubic forces' share, which says little of a loosely held atom.", "The carriers' medians are weighted by the heat that each mode carries, and that of the free path needn't be the product of the other two. These medians follow whichever modes still carry the heat, so more scattering can raise them.", "Branches are counted from the lowest at each wavevector.", "The phonons' mesh has 1,694 wavevectors, and a listed mode's share of the heat is that of all its equivalent wavevectors together. The modes nearest Γ also stand for the longer waves that the mesh misses, so their shares, and those of the lowest frequencies, depend on the mesh. The four-phonon rates are sampled at random, so the lifetime and share of a mode that is scattered mostly that way can be far off.", "Tunnelling between branches is in the conductivity, and is left out of the shares of the heat and of the medians.", "An element's sites are numbered in the order in which the structure lists them.", "Wavevectors q are in the reciprocal axes of the conventional cell.", "The values leave out spin–orbit coupling.", "The remaining notes are on the crystal's structure and ground state.", "The gap in r²SCAN is typically 20 to 30% too narrow, by our tests."], "caution": "Some of these results are doubtful; see the notes after them.", "values": {"conductivity_W_per_m_K": 1.1, "conductivity_by_axis_W_per_m_K": {"a": 1.1, "b": 1.1, "c": 1.1}, "isotopically_pure_conductivity_W_per_m_K": 1.1, "conductivity_in_100_nm_grains_W_per_m_K": 0.76, "frequency_below_which_heat_is_carried_in_100_nm_grains_cm-1": {"50%": 36, "90%": 117}, "percent_of_heat_by_the_lowest_three_branches_in_100_nm_grains": 61, "lattice_thermal_diffusivity_mm2_per_s": 0.63, "isochoric_heat_capacity_MJ_per_m3_K": 1.76, "heat_carriers": {"median_free_path_nm": 35, "median_speed_km_per_s": 1.9, "median_lifetime_ps": 20, "percent_of_heat_capacity_that_carries_half_the_heat": 0.27}, "frequency_below_which_heat_is_carried_cm-1": {"50%": 26, "90%": 98}, "percent_of_heat_by_frequency_cm-1": {"0 to 20": 41, "20 to 40": 28, "40 to 60": 5, "60 to 80": 7, "80 to 100": 10, "100 to 120": 3, "120 to 140": 2, "over 140": 4}, "percent_of_heat_by_branch": {"1": 25, "2": 21, "3": 28, "4": 4, "5": 3, "6": 11, "7 to 21": 7}, "modes_that_carry_the_most_heat": [{"branch": 3, "at": "q = (1/11, 0, 0)", "equivalent_wavevectors": 4, "frequency_cm-1": 19, "speed_km_per_s": 3.4, "lifetime_ps": 51, "percent_of_heat": 7.4}, {"branch": 3, "at": "q = (0, 0, 1/7)", "equivalent_wavevectors": 2, "frequency_cm-1": 17, "speed_km_per_s": 3.4, "lifetime_ps": 120, "percent_of_heat": 7.3}, {"branch": 1, "at": "q = (1/11, 0, 0)", "equivalent_wavevectors": 4, "frequency_cm-1": 12, "speed_km_per_s": 2.2, "lifetime_ps": 120, "percent_of_heat": 7.0}, {"branch": 3, "at": "q = (1/11, 0, 1/7)", "equivalent_wavevectors": 8, "frequency_cm-1": 27, "speed_km_per_s": 3.4, "lifetime_ps": 20, "percent_of_heat": 4.6}, {"branch": 2, "at": "q = (1/11, 0, 0)", "equivalent_wavevectors": 4, "frequency_cm-1": 13, "speed_km_per_s": 2.3, "lifetime_ps": 56, "percent_of_heat": 3.7}, {"branch": 1, "at": "q = (1/11, 0, 1/7)", "equivalent_wavevectors": 8, "frequency_cm-1": 12, "speed_km_per_s": 1.6, "lifetime_ps": 59, "percent_of_heat": 3.1}, {"branch": 2, "at": "q = (1/11, 0, 1/7)", "equivalent_wavevectors": 8, "frequency_cm-1": 19, "speed_km_per_s": 2.4, "lifetime_ps": 27, "percent_of_heat": 3.1}, {"branch": 2, "at": "q = (1/11, 1/11, 1/7)", "equivalent_wavevectors": 8, "frequency_cm-1": 17, "speed_km_per_s": 1.9, "lifetime_ps": 46, "percent_of_heat": 2.9}], "heat_capacity_weighted_anharmonic_linewidth_percent_of_frequency": 4.6, "cubic_forces_at_classical_thermal_displacements_percent_of_harmonic": 27, "four_phonon_percent_of_heat_carrying_phonons_scattering": 27, "tunnelling_percent_of_conductivity": 12}, "structure": {"cell": {"a": 5.588, "c": 10.26}, "sites": [["Hg", "2a", 0, 0, 0], ["Ga", "2b", 0, 0, 0.5], ["Ga", "2c", 0, 0.5, 0.25], ["S", "8g", 0.2306, 0.2269, 0.6365]], "relaxed_in": "r²SCAN", "starting_structure": "a measured one from the Crystallography Open Database"}, "ground_state": {"method": "r²SCAN", "program": "dft", "energy_above_hull_meV_per_atom": 0, "magnetic_order": "none"}, "notes_on_the_results": {"notes": ["The conductivity would be 36% higher without four-phonon scattering, and unchanged in the relaxation-time approximation.", "Our own correction for the longest sound waves, which phono3py's mesh samples poorly, gives 16% of the conductivity.", "The grains' walls are taken to scatter every phonon. The conductivity in grains includes 0.13 W/(m K) of tunnelling, which was calculated again with the walls' scattering added to the modes' widths.", "Tunnelling isn't calculated again for the mean values without four-phonon scattering and with one isotope of each element, but is held at 0.13 W/(m K).", "By the fitted force constants, the lowest optical mode at Γ is 54 cm⁻¹, moving the atoms mostly along c, with 51% of its kinetic energy on Hg, 34% on Ga (28% on Ga1) and 15% on S; and the lowest mode of the waves that double the cell, at q = (1/2, 0, 1/2), is 33 cm⁻¹, moving the atoms mostly along c, with 79% of its kinetic energy on Hg, 11% on Ga and 10% on S. Under 40 cm⁻¹ the fit can be off by tens of cm⁻¹, and can hide a weak instability. A mode can be low because its atoms are heavy, so these shares needn't show which atom is held most loosely.", "At 600 K its phonons are strongly damped. Heat then also shifts their frequencies, which is left out, and can change the value by a third or more.", "A separate calculation of its harmonic spectrum, by frozen waves, found no imaginary mode at its own wavevectors.", "The remaining notes are on the crystal's structure and ground state.", "Learned potentials relaxed some other structures of this formula and put them higher, and DFT didn't calculate them, so one may still be lower."]}, "run_times": {"this_property": ["Drawing of randomly displaced supercells: 1 s on 4 vCPUs (AMD EPYC).", "r²SCAN single point, 34 runs: from 7 s (21 atoms, 32 k-points) to 16 s (35 atoms, 24 k-points) on 16 vCPUs (AMD EPYC), summing to 5.8 min.", "r²SCAN single point, 176 runs: from 9 s (28 atoms, 2×2×2 k-mesh) to 28 s (35 atoms, 9 k-points) on 4 vCPUs, summing to 49 min.", "r²SCAN DFPT permittivity and Born charges with their ground state (7 atoms, 5×5×5 k-mesh, further k-points of its own for the field's response): 23 s on 16 vCPUs (AMD EPYC).", "phono3py and FourPhonon, phonon Boltzmann transport with three-phonon scattering and randomly sampled four-phonon processes, after a fit of force constants to given forces (7 atoms, 1,694 three-phonon q-points): 3.7 min on 16 vCPUs (Intel Xeon).", "Together these used 5.9 vCPU-hours."]}}